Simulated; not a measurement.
{"material": "Pm-3m YMg(110) on I4/mcm Hf₂Si(101)", "family": "joints between two conductors", "design": {"substrate": "Hf2Si", "film": "YMg", "fit": 1}, "method": "One abrupt interface between two stoichiometric slabs in vacuum, at 0 K, with the film strained to the substrate. Indices are on the axes of each space group's standard setting. Each crystal was relaxed beforehand in r²SCAN+rVV10 in VASP. The learned potential PET-MAD ranked its faces and endings, and with D3 chose the arrangement, and but for magnetic metals and some other magnets set the film's thinning and inner displacements and each slab's far face, which DFT holds as they are. r²SCAN+rVV10 in our DFT code (PAW, 480 eV, dipole correction) relaxed up to 6 Å on each side of the interface, and the same atoms of each slab alone, for up to three pairs of endings. The values are those of the pair with the highest work of separation less the cost of its two cuts, which is the potential's less what the bare slabs gain in DFT.", "check_against_measurements": {"summary": "The works were compared with published values for 30 pairs. The 6 pairs of solid elements, whose values rest on estimated surface energies, were 0.27 J/m² off (root mean square), but the 24 of a metal on a carbide, nitride or boride, mostly measured as liquid drops and then raised by 28% (the median by which the solid metals' calculated surface energies exceed their liquids' measured surface tensions), were 1.3 J/m² too high on average, and their differences hardly beat predicting none (1.15 against 1.26 J/m²). The work functions of 41 faces, nearly all of elements, were 0.31 eV off, and 0.11 eV too low on average. Works between other compounds, and the distance, are unchecked. About a fifth of the library was added after this comparison: most of its magnets, ordered alloys and semimetals, every crystal of over 24 atoms, and those with Pr, Nd or a noble gas.", "properties": {"work of separation": {"bar": "missed, with an error in a change of 1.18 J/m², against a bar of 0.45 and 1.44 for predicting no change", "least_change_taken_as_resolved": "1.45 J/m²"}, "contact potential": {"bar": "missed, with an error in a change of 0.41 eV, against a bar of 0.30 and 0.82 for predicting no change", "least_change_taken_as_resolved": "0.45 eV"}}}, "warnings": ["Nothing tests how far the two crystals would react in time, or whether this interface could be grown. Other faces, endings or oxygen contents can give very different values."], "substrate": {"formula": "Hf2Si", "space_group": "I4/mcm", "lattice_lengths_A": [6.538, 6.538, 5.157], "face": "(101)", "cells_in_the_ending": 1, "outer_planes_before_relaxing": "Hf, Si at 0.4 Å, Hf at 0.8 Å, Hf at 2.0 Å", "on_the_relaxed_bare_face": "each element's outermost atom lies at a depth of 0.0 Å for Hf and 0.2 Å for Si", "bare_work_function_eV": 3.5}, "film": {"formula": "YMg", "space_group": "Pm-3m", "lattice_lengths_A": [3.802, 3.802, 3.802], "face": "(110)", "cells_in_the_ending": 1, "outer_planes_before_relaxing": "YMg, YMg at 2.7 Å", "on_the_relaxed_bare_face": "each element's outermost atom lies at a depth of 0.0 Å for Mg and 0.1 Å for Y", "note": "The lattice lengths are the unstrained crystal's, and the bare levels the strained film's.", "bare_work_function_eV": 3.68}, "fit": "4 cells of YMg(110) on 3 of Hf₂Si(101), with [1-11] along [010], in 81.7 Å² and 94 atoms; the film is strained by +4.5% and −4.4% in the plane and −0.5% along its normal", "values": {"work_of_separation_J_per_m2": 2.63, "shortest_distance_across_A": 2.72, "contact_potential_eV": 0.19}, "standard_errors": {}, "definitions": {"work_of_separation_J_per_m2": "The energy to part the interface into two relaxed slabs, with the film still strained.", "shortest_distance_across_A": "The shortest distance between an atom of the substrate and one of the film.", "contact_potential_eV": "The film's work function less the substrate's, on the bare faces that join."}, "search": ["the learned potential PET-MAD, with D3's dispersion, relaxed 32 placings, and has a work of separation of 2.68 J/m² for this one", "Hf₂Si ends, before relaxing and in one cell of its face, in Hf, Si at 0.4 Å, Hf at 0.8 Å, Hf at 2.0 Å", "YMg ends, before relaxing and in one cell of its face, in YMg, YMg at 2.7 Å"], "other_endings": [], "bonding": "shortest distance across 2.72 Å (Mg–Si, the film's atom first); contacts within 1.17 times their covalent radii and 0.7 Å of both atoms' shortest: Mg–Si 3.7 per nm² at 2.72–2.90 Å, Mg–Hf 7.3 per nm² at 2.87–3.32 Å, Y–Si 4.9 per nm² at 2.92–3.22 Å, Y–Hf 12.2 per nm² at 3.07–3.56 Å", "structure": {"cell_A": [[-4.037, 5.142, 0.0], [-7.805, -10.284, 0.0], [0.0, 0.0, 38.4]], "symbols": "Hf Si Hf Hf Si Hf Hf Si Hf Hf Si Hf Hf Si Hf Hf Si Hf Hf Si Hf Hf Si Hf Hf Si Hf Hf Si Hf Hf Si Hf Hf Si Hf Hf Si Hf Hf Si Hf Hf Si Hf Hf Si Hf Hf Si Hf Hf Si Hf Y Mg Y Mg Y Mg Y Mg Y Mg Y Mg Y Mg Y Mg Y Mg Y Mg Y Mg Y Mg Y Mg Y Mg Y Mg Y Mg Y Mg Y Mg Y Mg Y Mg", "substrate_atoms": 54, "positions_from_the_learned_potential_A": [[-2.28, -0.44, 7.51], [-6.15, -4.91, 7.66], [-4.86, -2.51, 8.21], [-6.31, 2.05, 9.36], [-0.88, -0.7, 9.8], [-4.78, -5.07, 10.14], [-4.8, -2.46, 11.43], [-2.15, -1.69, 11.8], [-6.07, 0.69, 12.2], [-4.79, -5.06, 13.43], [-3.42, -2.66, 13.83], [-4.8, 3.24, 14.22], [-6.07, 0.72, 15.47], [-4.72, -3.64, 15.81], [-3.32, -1.27, 16.26], [-4.81, 3.25, 17.52], [-5.98, -4.66, 17.88], [-3.31, -3.87, 18.07], [-8.83, -5.58, 7.51], [-4.89, 0.24, 7.66], [-3.61, 2.63, 8.21], [-8.82, -8.23, 9.36], [-7.43, -5.84, 9.8], [-3.52, 0.08, 10.14], [-3.55, 2.68, 11.43], [-8.7, -6.83, 11.8], [-0.77, 0.69, 12.2], [-3.53, 0.09, 13.46], [-2.15, 2.46, 13.85], [-7.32, -7.06, 14.2], [-0.75, 0.68, 15.52], [-3.41, 1.49, 15.89], [-9.79, -6.44, 16.29], [-7.21, -7.08, 17.47], [-4.69, 0.52, 17.91], [-1.93, 1.19, 18.2], [-7.57, -0.44, 7.51], [-11.44, -4.91, 7.66], [-6.12, -7.65, 8.21], [-7.57, -3.09, 9.36], [-6.18, -0.7, 9.8], [-10.07, -5.07, 10.14], [-6.06, -7.61, 11.43], [-7.45, -1.69, 11.8], [-7.32, -4.45, 12.2], [-10.08, -5.07, 13.45], [-8.71, -2.68, 13.83], [-6.07, -1.88, 14.19], [-7.31, -4.46, 15.45], [-9.95, -3.68, 15.81], [-8.58, -1.25, 16.24], [-6.07, -1.86, 17.51], [-11.16, -4.76, 18.02], [-8.53, -3.78, 18.11], [-4.56, 4.18, 30.86], [-2.54, 1.61, 30.89], [-8.36, -8.67, 28.32], [-2.51, -0.95, 28.3], [-4.56, 4.19, 25.68], [-2.54, 1.62, 25.68], [-8.29, -8.66, 23.15], [-2.64, -0.84, 23.1], [-4.57, 4.23, 20.63], [-2.74, 1.53, 20.98], [-8.47, -0.96, 30.86], [-6.45, -3.53, 30.89], [-4.46, -3.53, 28.32], [-6.41, -6.1, 28.3], [-8.46, -0.95, 25.68], [-6.44, -3.52, 25.68], [-4.24, -3.68, 22.9], [-6.5, -6.01, 22.78], [-8.5, -1.06, 19.93], [-6.34, -3.53, 20.32], [-4.5, -0.96, 30.86], [-6.51, 1.61, 30.89], [-4.53, 1.61, 28.32], [-6.48, -0.95, 28.3], [-4.49, -0.95, 25.68], [-6.51, 1.62, 25.68], [-4.63, 1.72, 23.31], [-6.22, -1.1, 22.79], [-3.83, -1.35, 19.99], [-5.82, 1.16, 20.5], [-8.4, -6.1, 30.86], [-10.42, -3.53, 30.89], [-8.43, -3.53, 28.32], [-10.38, -6.1, 28.3], [-8.4, -6.1, 25.68], [-10.41, -3.52, 25.68], [-8.52, -3.47, 22.85], [-10.32, -6.14, 23.09], [-8.93, -6.13, 20.05], [-6.72, -8.47, 20.31]], "relaxed_positions_A": [[-2.28, -0.44, 7.51], [-6.15, -4.91, 7.66], [-4.86, -2.51, 8.21], [-6.31, 2.05, 9.36], [-0.88, -0.7, 9.8], [-4.78, -5.07, 10.14], [-4.8, -2.46, 11.43], [-2.15, -1.69, 11.8], [-6.07, 0.69, 12.2], [-4.79, -5.06, 13.44], [-3.42, -2.67, 13.83], [-4.8, 3.24, 14.21], [-6.07, 0.72, 15.48], [-4.71, -3.64, 15.82], [-3.33, -1.27, 16.26], [-4.82, 3.23, 17.51], [-5.97, -4.66, 17.87], [-3.3, -3.85, 18.07], [-8.83, -5.58, 7.51], [-4.89, 0.24, 7.66], [-3.61, 2.63, 8.21], [-8.82, -8.23, 9.36], [-7.43, -5.84, 9.8], [-3.52, 0.08, 10.14], [-3.55, 2.68, 11.43], [-8.7, -6.83, 11.8], [-0.77, 0.69, 12.2], [-3.53, 0.09, 13.46], [-2.16, 2.46, 13.86], [-7.32, -7.05, 14.21], [-0.76, 0.68, 15.54], [-3.42, 1.49, 15.9], [-9.81, -6.44, 16.31], [-7.23, -7.07, 17.46], [-4.69, 0.51, 17.91], [-1.94, 1.26, 18.21], [-7.57, -0.44, 7.51], [-11.44, -4.91, 7.66], [-6.12, -7.65, 8.21], [-7.57, -3.09, 9.36], [-6.18, -0.7, 9.8], [-10.07, -5.07, 10.14], [-6.06, -7.61, 11.43], [-7.45, -1.69, 11.8], [-7.32, -4.45, 12.2], [-10.08, -5.07, 13.46], [-8.72, -2.68, 13.84], [-6.06, -1.88, 14.19], [-7.33, -4.45, 15.46], [-9.96, -3.68, 15.83], [-8.59, -1.26, 16.24], [-6.07, -1.86, 17.5], [-11.19, -4.75, 18.03], [-8.53, -3.76, 18.12], [-4.58, 4.18, 30.88], [-2.56, 1.61, 30.91], [-8.37, -8.67, 28.34], [-2.52, -0.96, 28.32], [-4.57, 4.19, 25.7], [-2.55, 1.62, 25.7], [-8.33, -8.69, 23.14], [-2.67, -0.88, 23.08], [-4.61, 4.14, 20.6], [-2.76, 1.47, 20.97], [-8.48, -0.96, 30.88], [-6.46, -3.53, 30.91], [-4.47, -3.53, 28.34], [-6.42, -6.1, 28.32], [-8.47, -0.96, 25.7], [-6.46, -3.53, 25.7], [-4.22, -3.74, 22.9], [-6.58, -6.01, 22.75], [-8.54, -1.06, 19.9], [-6.36, -3.54, 20.34], [-4.51, -0.96, 30.88], [-6.53, 1.61, 30.91], [-4.54, 1.61, 28.34], [-6.49, -0.96, 28.32], [-4.5, -0.96, 25.7], [-6.52, 1.62, 25.7], [-4.63, 1.75, 23.32], [-6.19, -1.14, 22.78], [-3.85, -1.39, 19.96], [-5.84, 1.09, 20.51], [-8.41, -6.11, 30.88], [-10.43, -3.53, 30.91], [-8.44, -3.53, 28.34], [-10.39, -6.1, 28.32], [-8.41, -6.1, 25.7], [-10.43, -3.53, 25.7], [-8.56, -3.44, 22.82], [-10.33, -6.13, 23.08], [-9.05, -6.12, 20.0], [-6.79, -8.46, 20.3]], "largest_force_eV_per_A": 0.023}, "run_times": ["structure search with the learned potential PET-MAD and D3 (94 atoms): 125 s on 16 vCPUs (AMD EPYC).", "r²SCAN+rVV10 relaxation of a slab in our DFT code, 3 runs (40 to 94 atoms): 59 to 558 s each on 16 vCPUs (Intel Xeon).", "r²SCAN+rVV10 single point of a slab in our DFT code, 3 runs (40 to 94 atoms): 88 to 288 s each on 16 vCPUs (AMD EPYC, Intel Xeon)."]}